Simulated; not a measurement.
{"formula": "Pb4(BO3)2(SO4)", "space_group": "P2_1/c", "property": "relaxed structure and ground state", "method": {"name": "revPBE+D3", "program": "dft", "in_general": "The crystal is relaxed with density functional theory in a plane-wave PAW code, using revPBE+D3, with spin. That is revPBE, a GGA functional, with the D3(BJ) correction for dispersion forces. DFT starts from a learned potential's guess (PET-MAD or PET-OMat) where that lies near the starting structure, and from the starting structure too where the guess goes far. A few collinear magnetic orders are tried wherever a moment survives, and the relaxation keeps the starting symmetry unless such an order lowers it. All this is at 0 K, for perfectly ordered crystals, without zero-point energy, spin–orbit coupling or a Hubbard U.", "caveats": ["Spin–orbit coupling, which is left out, may narrow this gap. In our tests on 186 insulators with lead, pooled over methods from PBE and r²SCAN to hybrids and G₀W₀, it took 0.3 eV off the gap in the median, and up to 1.4."]}, "caution": "Some of these results are doubtful; see the notes after them.", "structure": {"cell": {"a": 7.027, "b": 16.143, "c": 9.856, "beta": 110.37}, "sites": [["Pb", "4e", 0.0064, 0.175, 0.4243], ["Pb", "4e", 0.1356, 0.0607, 0.7998], ["Pb", "4e", 0.361, 0.0749, 0.2115], ["Pb", "4e", 0.4366, 0.6748, 0.8951], ["B", "4e", 0.1973, 0.2483, 0.225], ["B", "4e", 0.2678, 0.5038, 0.9963], ["S", "4e", 0.2748, 0.6335, 0.5085], ["O", "4e", 0.0494, 0.1982, 0.7382], ["O", "4e", 0.074, 0.596, 0.4932], ["O", "4e", 0.1882, 0.5066, 0.8444], ["O", "4e", 0.2402, 0.0652, 0.5712], ["O", "4e", 0.2563, 0.2483, 0.1052], ["O", "4e", 0.2768, 0.1872, 0.3309], ["O", "4e", 0.2882, 0.722, 0.5604], ["O", "4e", 0.3057, 0.6316, 0.3653], ["O", "4e", 0.3749, 0.5726, 0.0677], ["O", "4e", 0.4403, 0.5862, 0.6208]], "relaxed_in": "revPBE+D3", "starting_structure": "a measured one from the Crystallography Open Database", "before_relaxation": {"space_group": "P2_1/c", "cell": {"a": 6.936, "b": 15.878, "c": 9.605, "beta": 110.77}, "sites": [["Pb", "4e", 0.0065, 0.1779, 0.4249], ["Pb", "4e", 0.1447, 0.0603, 0.7964], ["Pb", "4e", 0.3497, 0.0714, 0.2047], ["Pb", "4e", 0.4379, 0.6756, 0.9053], ["B", "4e", 0.2041, 0.2479, 0.2257], ["B", "4e", 0.263, 0.5039, 0.9989], ["S", "4e", 0.2847, 0.6338, 0.512], ["O", "4e", 0.0576, 0.1973, 0.7388], ["O", "4e", 0.0853, 0.5986, 0.4966], ["O", "4e", 0.1791, 0.5066, 0.8438], ["O", "4e", 0.2309, 0.0648, 0.5754], ["O", "4e", 0.2607, 0.2471, 0.1042], ["O", "4e", 0.2796, 0.1848, 0.3329], ["O", "4e", 0.2956, 0.7232, 0.5596], ["O", "4e", 0.3177, 0.631, 0.369], ["O", "4e", 0.3844, 0.5701, 0.0724], ["O", "4e", 0.4489, 0.589, 0.6284]]}}, "values": {"volume_Å3_per_atom": 15.41, "density_g_per_cm3": 6.61, "formation_energy_eV_per_atom": -1.636, "band_gap_eV": 2.99, "least_direct_gap_eV": 3.13, "magnetic_order": "none"}, "measured": ["Measured at 294 K: a = 6.936 Å, b = 15.878 Å, c = 9.605 Å and β = 110.77° (Ruan et al., Journal of Solid State Chemistry, 2018; COD 1561146). The relaxed volume is 6.0% larger. In the measured cell, the relaxed fractional coordinates put every atom within 0.10 Å of its measured place."], "notes_on_the_results": {"notes": ["Relaxed Pb₄(BO₃)₂(SO₄): space group P2_1/c, 68 atoms in the primitive cell, 15.41 Å³ per atom, 6.61 g/cm³", "Neighbours: Pb1 has 7 O at 2.37 to 3.02 Å [1 more O at 3.17 Å]. Pb2 has 5 O at 2.32 to 2.96 Å [2 more O at 3.29 to 3.31 Å]. Pb3 has 7 O (3 at 2.32 to 2.46 and 4 at 2.85 to 3.04 Å) [2 more O at 3.65 to 3.66 Å]. Pb4 has 5 O at 2.49 to 2.81 Å [1 more O at 3.07 Å]. B1 and B2 have 3 O at 1.38 to 1.40 Å. S has 4 O (1 at 1.49, 1 at 1.50 and 2 at 1.51 Å). O1 has 1 B at 1.39 Å and 2 Pb at 2.32 and 2.83 Å. O2, O7, O8 and O10 have 1 S at 1.49 to 1.51 Å and 2 Pb at 2.70 to 3.04 Å. O3 and O9 have 1 B at 1.39 to 1.40 Å and 2 Pb at 2.32 to 2.51 Å. O4 has 1 B at 1.39 Å and 3 Pb (1 at 2.51, 1 at 2.60 and 1 at 2.81 Å). O5 and O6 have 1 B at 1.38 to 1.40 Å and 3 Pb (2 at 2.35 to 2.49 and 1 at 2.76 to 2.99 Å). The shortest Pb–B distance is 2.98 Å and Pb–Pb 3.69 Å.", "Formation energy: −1.636 eV per atom, from fcc Pb (space group Fm-3m), α-rhombohedral B (space group R-3m), orthorhombic S₈ (space group Fddd) and O₂ molecules.", "D3's coefficients for Pb aren't steady in this crystal. As its lengths go from 85% to 102%, their change moves D3's energy by 23 meV per atom, by the program s-dftd3. In our tests of HSE06+D3, crystals in which it moved by over 8 meV per atom typically came out 2% larger in volume than in r²SCAN+rVV10, and others 3% smaller. So this cell and its energy may be false.", "Magnetism: no moments survive from a start with parallel spins.", "Band gap (revPBE+D3): 2.99 eV, indirect, from the zone-boundary point k = (0, 0.5, 0.5) to Γ. The least direct gap is 3.13 eV, at Γ. Spin–orbit coupling, which is left out, may narrow this gap. In our tests on 186 insulators with lead, pooled over methods from PBE and r²SCAN to hybrids and G₀W₀, it took 0.3 eV off the gap in the median, and up to 1.4. Here k is in the reciprocal axes of the conventional cell."], "on_the_method": {"caveats": ["D3's coefficients for Pb aren't steady in this crystal. As its lengths go from 85% to 102%, their change moves D3's energy by 23 meV per atom, by the program s-dftd3. In our tests of HSE06+D3, crystals in which it moved by over 8 meV per atom typically came out 2% larger in volume than in r²SCAN+rVV10, and others 3% smaller. So this cell and its energy may be false.", "D3's coefficients change steeply with this crystal's size, which may have given it a false cell, energy, modulus or magnetic order."]}}, "run_times": {"this_calculation": ["The learned potential PET-MAD, first guess at the structure, which DFT may not use (68 atoms): 17 s on 4 vCPUs (Intel Xeon).", "revPBE+D3 single point (68 atoms, 12 k-points, spin-polarised): 49 s on 16 vCPUs (Intel Xeon).", "revPBE+D3 relaxation, 2 runs (68 atoms): 66 s (40 k-points, 3 steps) and 1.9 min (12 k-points, 25 steps) on 16 vCPUs.", "revPBE+D3 single point with band energies, 2 runs (68 atoms, 12 k-points): 58 s (bands at 49 k-points) and 73 s (bands at 25 k-points) on 16 vCPUs (Intel Xeon).", "s-dftd3, D3 dispersion energies at several volumes (68 atoms): 1 s on 4 vCPUs (Intel Xeon).", "Together these used 98 vCPU-minutes."]}}